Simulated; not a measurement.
{"material": "amorphous Sb₁₆Si₁₆Se₆₈", "family": "infrared chalcogenide glasses", "design": {"base": "Se", "second": "Sb", "second_percent": 16, "third": "Si", "third_percent": 16, "fourth": null, "fourth_percent": 0}, "nominal_atomic_percent": {"Sb": 16.0, "Se": 68.0, "Si": 16.0}, "method": "One cell of this glass, which learned potentials quenched from the melt and DFT then relaxed. One cell's values scatter about the glass's. The melts were cooled under a load, which was chosen to bring six trial glasses near their measured densities. So fast a quench leaves more disorder than a real glass has, and the composition may really crystallise or unmix. The cells were relaxed in r²SCAN+rVV10 at one k-point, without spin, first by VASP and then more tightly by our DFT code, which moved this cell's atoms by up to 0.08 Å. The density, the neighbours, the spectrum and HSE06's levels are our DFT code's, of the cells as it left them. The moduli, the formation energy and any dielectric constant are VASP's, of the cells as VASP had left them. A cell counts as relaxed if no force is over 0.15 eV/Å. A learned potential proposes how the ions follow a strain or a field, and directions in which it slides are pinned. That can leave one cell's modulus a fifth too high. The moduli are Voigt's averages, an upper bound. Neighbours are counted within 0.4 Å of the sum of their covalent radii but not across four-membered rings, and their means are over the atoms. The mean bond length averages each kind of bond's median. The formation energy is from the elements' crystals and molecules, whose runs had their own cutoff and k-meshes, with no correction. The electrons' responses are plain r²SCAN's. The spectrum is our DFT code's, of independent electrons on a 2×2×2 mesh, with the empty bands raised by HSE06's shift. Tauc's line is fitted where α is 100,000 to 400,000 per cm. The index is at 1550 nm, from that spectrum alone. The index leaves out the defects' absorption, below the Tauc gap or under 0.25 eV in r²SCAN. From that cut up to the foot of the range of Tauc's fit, or to 0.2 eV above the cut if that is higher, ε₂ is capped by a curve of Tauc's form, (1 − cut/E)², which is scaled to meet the spectrum there, so that ε₂ falls to zero with no step. That shape is a choice. The cut, and the share of ε₂ that the cap keeps, are the whole glass's. A nearly gapless cell's index can be a fifth from the others'. In plain r²SCAN this cell's gap is 0.26 eV at Γ, but 0.10 eV on the spectrum's mesh, so a gap at Γ overstates its band gap.", "check_against_measurements": {"summary": "Against measurements on chalcogenide films and glasses, this method's mean error, and its root-mean-square error in a change, were: density 3% low and 4% (32 cases, and 1 with no value); Young's modulus 14% low and 20% (32 cases); index 7% high and 11% (18 cases); dielectric constant κ 4% high and 24% (8 cases, and 2 with no value); Tauc gap 22% low and 29% (27 cases). Over amorphous materials of all sorts, they were 1% high and 2% for 50 bond lengths, and 1% high and 13% for 53 coordination numbers. Between like materials the Tauc gap did no better than predicting no change. There were too few cases to judge dielectric constant κ. No formation energy or thermal conductivity was compared. The check didn't have the cap on the spectrum, or our DFT code's relaxation, spectra and levels, so the errors with those are untested.", "properties": {"density": {"bar": "met", "least_change_taken_as_resolved": "10%"}, "Young's modulus": {"bar": "missed, with an error in a change of 20%, against a bar of 13% and 44% for predicting no change", "least_change_taken_as_resolved": "22%"}, "refractive index": {"bar": "missed, with an error in a change of 11%, against a bar of 3.5% and 22% for predicting no change", "least_change_taken_as_resolved": "13%"}, "mean bond length": {"bar": "missed, with an error in a change of 2.7% among films, against a bar of 2% and 22% for predicting no change", "least_change_taken_as_resolved": "4%"}, "mean coordination number": {"bar": "missed, with an error in a change of 13% (15% among films), against a bar of 10% and 69% for predicting no change", "least_change_taken_as_resolved": "17%"}}, "failed": {"Tauc gap, between like materials": "an error in a change of 29%, against a bar of 9% and 24% for predicting no change"}}, "atoms_in_the_cell": {"Sb": 16, "Se": 68, "Si": 16}, "density_g_per_cm3": 4.158, "mean_coordination": 2.48, "mean_bond_length_angstrom": 2.432, "formation_energy_ev_per_atom": -0.252, "refractive_index": 2.507, "tauc_gap_ev": 1.961, "hse06_gap_between_levels_at_gamma_ev": 0.406, "failures": ["It gave no response to a field. As VASP had left it, its gap in r²SCAN is under 0.25 eV, which is too narrow for a finite field.", "It gave no elastic constants. They came out unstable, which this method's noise can cause."], "structure_from_the_learned_potential": {"cubic_cell_side_angstrom": 14.523, "positions_angstrom": {"Sb": [[6.18, 5.993, 2.429], [12.764, 1.264, 6.213], [4.618, 7.771, 11.639], [7.433, 9.057, 13.803], [5.684, 11.694, 5.786], [11.218, 12.586, 5.6], [1.527, 5.288, 11.276], [9.148, 4.654, 13.997], [11.364, 6.85, 4.265], [3.019, 6.983, 7.967], [1.632, 2.605, 7.83], [0.801, 13.734, 10.406], [6.699, 0.649, 12.777], [3.644, 8.011, 3.997], [2.546, 2.863, 2.944], [6.047, 0.426, 7.666]], "Se": [[0.588, 0.379, 6.944], [3.652, 13.246, 1.275], [12.481, 14.287, 4.106], [13.784, 8.004, 4.675], [9.15, 6.86, 1.466], [9.618, 4.282, 8.359], [1.955, 12.121, 4.095], [8.774, 8.056, 8.558], [0.774, 0.947, 2.667], [10.448, 9.979, 14.405], [3.457, 4.924, 9.63], [7.177, 13.957, 5.579], [4.456, 1.599, 11.743], [7.722, 10.002, 11.383], [5.68, 12.804, 12.229], [9.276, 2.739, 12.018], [9.359, 2.905, 1.5], [3.147, 13.592, 9.304], [0.389, 7.318, 2.753], [3.449, 2.459, 0.447], [4.96, 10.096, 2.887], [11.222, 11.05, 9.068], [6.321, 0.678, 0.899], [10.688, 9.45, 3.994], [6.577, 4.195, 14.121], [14.483, 8.989, 10.753], [2.047, 13.201, 12.634], [8.248, 0.796, 9.03], [2.068, 10.077, 0.658], [6.084, 3.517, 3.231], [9.363, 2.256, 5.529], [7.247, 11.468, 0.524], [9.691, 13.323, 12.755], [10.99, 7.937, 11.227], [7.637, 6.424, 11.959], [0.343, 4.302, 1.29], [6.269, 11.412, 8.363], [1.385, 3.208, 14.125], [13.91, 3.788, 8.549], [1.324, 4.28, 5.752], [14.401, 6.816, 9.883], [13.532, 11.421, 6.015], [0.543, 10.306, 8.892], [3.357, 9.906, 6.675], [3.641, 6.311, 1.98], [13.64, 8.708, 13.995], [5.537, 7.588, 8.312], [3.962, 0.964, 4.221], [11.409, 6.312, 1.746], [12.241, 4.754, 5.563], [6.155, 2.998, 7.168], [12.058, 0.964, 10.516], [3.414, 5.404, 5.836], [7.771, 10.149, 5.916], [8.975, 6.058, 5.067], [1.152, 1.79, 10.969], [12.381, 8.094, 7.586], [2.477, 6.947, 12.938], [3.587, 9.913, 10.452], [13.216, 12.527, 13.558], [12.792, 4.098, 12.006], [12.253, 1.433, 14.256], [11.35, 14.156, 7.638], [13.291, 10.8, 2.308], [4.897, 8.986, 13.92], [8.431, 9.555, 3.704], [10.457, 13.26, 1.625], [5.921, 7.066, 4.821]], "Si": [[3.119, 11.303, 2.304], [9.356, 11.97, 0.089], [4.706, 9.739, 8.469], [2.552, 14.117, 3.113], [10.071, 4.345, 6.107], [7.128, 2.77, 1.325], [0.142, 9.222, 1.443], [11.424, 13.854, 14.162], [13.014, 10.294, 7.879], [3.873, 13.926, 11.469], [10.841, 8.778, 9.126], [8.717, 8.013, 10.858], [13.627, 2.621, 10.473], [8.347, 2.555, 7.595], [12.59, 10.626, 0.129], [11.422, 2.279, 12.289]]}}, "structure_relaxed_by_dft": {"cubic_cell_side_angstrom": 14.584, "positions_angstrom": {"Sb": [[6.913, 5.901, 3.235], [12.887, 1.088, 6.236], [4.482, 7.988, 11.602], [7.409, 9.055, 13.753], [5.702, 11.949, 5.949], [11.311, 12.45, 5.593], [1.61, 5.279, 11.36], [8.891, 4.534, 13.845], [11.554, 6.901, 4.351], [3.012, 6.927, 7.969], [1.71, 2.575, 7.879], [0.832, 13.754, 10.477], [6.562, 0.746, 12.963], [4.232, 8.343, 3.949], [2.318, 3.189, 3.126], [6.114, 0.696, 8.094]], "Se": [[0.715, 0.354, 6.964], [2.919, 13.462, 1.425], [12.566, 14.196, 4.13], [14.259, 7.525, 4.248], [8.842, 6.909, 1.631], [10.27, 4.007, 8.304], [2.109, 12.61, 4.684], [8.703, 7.814, 8.481], [0.498, 1.32, 3.123], [10.803, 10.117, 14.033], [3.558, 4.99, 9.69], [6.699, 14.397, 5.72], [4.411, 1.582, 11.738], [7.937, 9.933, 11.348], [5.828, 12.942, 12.147], [9.202, 2.844, 11.841], [9.094, 2.723, 1.301], [3.126, 13.658, 9.279], [0.212, 7.139, 2.033], [2.942, 2.523, 0.536], [5.202, 10.767, 3.089], [11.247, 10.674, 8.837], [5.816, 0.748, 0.961], [10.666, 9.456, 3.796], [6.335, 4.16, 14.132], [14.389, 8.812, 10.565], [2.157, 13.107, 12.604], [8.559, 0.602, 8.984], [2.414, 9.762, 1.783], [6.05, 3.463, 3.344], [9.41, 2.131, 5.494], [7.455, 11.415, 0.453], [9.732, 13.507, 12.777], [10.989, 7.588, 11.073], [7.456, 6.38, 11.9], [14.241, 4.134, 1.453], [6.136, 11.589, 8.536], [0.909, 3.381, 14.335], [13.991, 3.636, 8.535], [1.399, 4.368, 5.91], [14.459, 6.583, 9.856], [13.526, 11.031, 5.75], [0.474, 10.037, 8.672], [3.37, 9.942, 6.545], [5.201, 7.105, 1.778], [14.38, 9.523, 13.737], [5.474, 7.746, 8.382], [3.863, 1.365, 4.222], [10.939, 6.001, 1.938], [12.469, 4.482, 5.121], [6.551, 3.239, 7.642], [12.034, 0.942, 10.595], [3.57, 5.428, 5.842], [7.89, 10.462, 6.122], [9.218, 5.986, 5.352], [1.067, 1.723, 11.176], [12.394, 7.686, 7.419], [2.437, 7.09, 12.959], [3.354, 10.008, 10.346], [13.353, 13.049, 13.776], [12.756, 4.145, 11.905], [12.023, 1.686, 14.334], [11.702, 13.884, 7.688], [13.324, 10.87, 2.254], [4.876, 9.429, 13.704], [8.407, 9.333, 4.114], [10.476, 13.242, 1.594], [6.14, 7.116, 5.399]], "Si": [[3.103, 11.691, 2.828], [9.529, 11.972, 14.513], [4.591, 9.891, 8.439], [2.304, 14.501, 3.387], [10.417, 4.115, 6.005], [6.867, 2.741, 1.28], [0.195, 9.392, 1.387], [11.369, 14.1, 14.252], [13.038, 9.923, 7.633], [3.931, 13.941, 11.431], [10.832, 8.408, 8.956], [8.709, 7.848, 10.793], [13.654, 2.563, 10.511], [8.697, 2.464, 7.685], [12.832, 10.981, 14.57], [11.352, 2.368, 12.248]]}}, "structure_as_vasp_had_left_it": {"cubic_cell_side_angstrom": 14.574, "positions_angstrom": {"Sb": [[6.923, 5.886, 3.249], [12.888, 1.086, 6.22], [4.492, 7.978, 11.586], [7.429, 9.029, 13.73], [5.688, 11.945, 5.94], [11.3, 12.429, 5.597], [1.622, 5.255, 11.359], [8.88, 4.534, 13.838], [11.558, 6.901, 4.332], [3.003, 6.935, 7.967], [1.714, 2.576, 7.874], [0.817, 13.743, 10.466], [6.56, 0.735, 12.964], [4.242, 8.342, 3.964], [2.285, 3.209, 3.131], [6.084, 0.728, 8.043]], "Se": [[0.725, 0.346, 6.961], [2.885, 13.47, 1.438], [12.57, 14.164, 4.122], [14.267, 7.527, 4.227], [8.826, 6.92, 1.625], [10.3, 3.967, 8.268], [2.11, 12.619, 4.705], [8.69, 7.764, 8.449], [0.467, 1.329, 3.138], [10.829, 10.136, 14.02], [3.569, 4.987, 9.675], [6.675, 14.402, 5.673], [4.402, 1.576, 11.741], [7.923, 9.9, 11.309], [5.804, 12.917, 12.166], [9.187, 2.835, 11.833], [9.09, 2.738, 1.319], [3.123, 13.645, 9.28], [0.23, 7.141, 2.01], [2.91, 2.501, 0.549], [5.206, 10.789, 3.1], [11.225, 10.634, 8.813], [5.821, 0.736, 0.977], [10.653, 9.459, 3.791], [6.322, 4.145, 14.13], [14.377, 8.779, 10.561], [2.136, 13.1, 12.603], [8.53, 0.593, 8.94], [2.428, 9.764, 1.809], [6.038, 3.451, 3.353], [9.41, 2.116, 5.451], [7.462, 11.389, 0.442], [9.73, 13.522, 12.789], [10.968, 7.546, 11.048], [7.432, 6.348, 11.873], [14.217, 4.146, 1.447], [6.134, 11.608, 8.539], [0.886, 3.362, 14.323], [13.965, 3.616, 8.512], [1.393, 4.383, 5.909], [14.454, 6.553, 9.846], [13.521, 11.011, 5.748], [0.473, 10.006, 8.668], [3.369, 9.962, 6.552], [5.21, 7.107, 1.796], [14.414, 9.577, 13.725], [5.468, 7.763, 8.383], [3.837, 1.386, 4.233], [10.934, 6.027, 1.905], [12.477, 4.461, 5.07], [6.57, 3.27, 7.598], [12.021, 0.929, 10.604], [3.57, 5.443, 5.834], [7.882, 10.458, 6.137], [9.228, 5.966, 5.344], [1.063, 1.727, 11.157], [12.392, 7.649, 7.402], [2.446, 7.077, 12.952], [3.358, 10.023, 10.359], [13.359, 13.099, 13.824], [12.738, 4.146, 11.885], [12.004, 1.718, 14.343], [11.698, 13.88, 7.687], [13.327, 10.864, 2.268], [4.89, 9.396, 13.711], [8.4, 9.302, 4.147], [10.451, 13.247, 1.618], [6.148, 7.1, 5.42]], "Si": [[3.102, 11.703, 2.844], [9.534, 11.973, 14.511], [4.589, 9.912, 8.449], [2.28, 14.508, 3.404], [10.434, 4.091, 5.967], [6.862, 2.734, 1.293], [0.214, 9.4, 1.386], [11.355, 14.12, 14.277], [13.029, 9.891, 7.624], [3.917, 13.927, 11.438], [10.818, 8.367, 8.93], [8.69, 7.811, 10.763], [13.634, 2.556, 10.496], [8.7, 2.454, 7.644], [12.85, 11.011, 0.001], [11.338, 2.369, 12.244]]}}, "run_times": ["melt and quench on a learned NEP in LAMMPS, and an anneal on PET-MAD-S 1.6, 6 runs (100 atoms): 986 to 1,077 s each on 4 vCPUs (AMD EPYC).", "r²SCAN+rVV10 relaxation in our DFT code, 6 runs (100 atoms): 86 to 406 s each on 8 vCPUs (AMD EPYC, Intel Xeon).", "r²SCAN optical spectrum and HSE06 levels in our DFT code, 6 runs (100 atoms): 93 to 192 s each on 16 vCPUs (AMD EPYC, Intel Xeon)."]}